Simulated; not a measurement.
{"formula": "Nb4SnC2P", "space_group": "P-6m2", "property": "Mössbauer parameters", "of": {"nucleus": "119Sn"}, "method": {"name": "r²SCAN", "program": "dft", "known_error": "In our tests its isomer shifts missed 27 measured ones by 0.12 mm/s on average, and its splittings were typically a quarter off, and too large for tin(II)."}, "notes": ["The parameters are for atoms at rest. Velocities are for the γ ray of 23.87 keV. The splitting has the sign of eQVzz, for the excited level's tabulated quadrupole moment Q of −132 mb (Stone, IAEA, INDC(NDS)-0833, 2021).", "The isomer shift is against CaSnO₃ or SnO₂, from the density at the nucleus by a straight line that is fitted to the measured shifts of 27 sites. How well it ranks similar crystals hasn't been tested.", "Spin–orbit coupling is left out, which can move the gradients at and beside Sn. In our tests it moved some heavy elements' by next to nothing, and Bi's in Bi₂Se₃ by over half.", "The remaining notes are on the crystal's structure and ground state.", "r²SCAN puts grey tin, the reference for Sn, about 0.1 eV per atom too far below white tin, the metal (against the real difference in Mehl et al., arXiv:2010.07168). So a metal's formation energy can be about 0.1 eV too high for each Sn atom, as our fit to measured intermetallics also finds, with a wide scatter. That changes its energy above the hull only where elemental Sn is a competing phase."], "structure": {"cell": {"a": 3.281, "c": 12.711}, "sites": [["Nb", "2g", 0, 0, 0.364], ["Nb", "2h", "1/3", "2/3", 0.1834], ["Sn", "1a", 0, 0, 0], ["C", "2i", "2/3", "1/3", 0.2692], ["P", "1d", "1/3", "2/3", 0.5]], "relaxed_in": "r²SCAN", "starting_structure": "a calculated one from the Open Quantum Materials Database"}, "values": {"sites": {"Sn": {"isomer_shift_mm_per_s": 2.0, "quadrupole_splitting_mm_per_s": 2.2, "Vzz_1e21_V_per_m2": -26.6, "asymmetry": 0, "Vzz_axis": "along c"}}}, "ground_state": {"method": "r²SCAN", "program": "dft", "energy_above_hull_meV_per_atom": 13, "magnetic_order": "none"}, "notes_on_the_results": {"notes": ["By Löwdin's projections, Sn's valence shell holds 1.38 s and 2.77 p electrons, of which the p orbital along the axis of Vzz holds 1.15 electrons, and the two across it 0.81 each on average. These counts move charge from anions to cations, so they compare only between sites with like neighbours, and to about 0.03 electron. In our tests such counts followed large changes of a gradient, but not always those of about 10%. In a few test crystals an s electron was worth about +3.6 mm/s of shift, and a p electron −0.4."]}, "run_times": {"this_property": ["r²SCAN single point with electric field gradients (8 atoms, 4,375 k-points): 15 s on 16 vCPUs (AMD EPYC).", "r²SCAN single point with electric field gradients (8 atoms, 1,805 k-points): 22 s on 4 vCPUs (AMD EPYC).", "r²SCAN single point (8 atoms, 900 k-points): 31 s on 4 vCPUs (AMD EPYC).", "Together these used 7.5 vCPU-minutes."]}}